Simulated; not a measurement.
{"material": "AlN with B on 16.7% of the cation sites, with the dopants confined to every second basal plane, stress-free", "series": ["AlN with 8 B on cation sites, in a cell of 48 formula units, stress-free: the dopants' arrangement changes", "AlN with 8 X on cation sites, in a cell of 48 formula units, with the dopants confined to every second basal plane, stress-free: the element X changes", "AlN with n B on cation sites, in a cell of 48 formula units, with the dopants confined to every second basal plane, stress-free: the number n changes"], "method": "Plane-wave PAW DFT in our DFT code, with static nuclei, in a neutral periodic cell of 48 formula units, Al40B8N48. Structures were searched with the learned potential PET-MAD, which also proposed the steps, and relaxed on r²SCAN+rVV10's forces at the k-point (¼, ¼, ¼). Values in r²SCAN, PBEsol and LDA are each relaxed again in that functional, on its own lattice, and HSE06's are single points on the r²SCAN+rVV10 structures. Energies, gaps and charges are taken on four k-points that include Γ, after a search for lower electronic states, which also tries spin in the main method, and in the others if the gap is narrow. A gap is between the last filled and the first empty level there, a defect's included. The smooth cutoff is centred at 570 eV, or 510 eV in HSE06. The cell's size and c/a are free, and it keeps its hexagonal or cubic shape. VASP 6.6.1 repeated the r²SCAN+rVV10 points at (¼, ¼, ¼) and 600 eV. Coordinations are Hoppe's effective ones, with their weighted bond lengths. The layered structure is the wurtzite's own cell, relaxed with each column's mean buckling held at zero, so it needn't be a minimum. Rock salt and zinc blende have a quasi-random arrangement of their own. Two cells' levels are lined up by the mean electrostatic potential at their N atoms. There is no vibrational, surface or interface energy.", "known_errors": ["The checks against measurements give mean differences, for r²SCAN+rVV10 unless another method is named. Our marks were set beforehand. A value's is in brackets, and changes between compositions or stresses have to be within 50% of their size, with 80% going the right way.", "The lattice constant a, against AlScN and GaScN films: 0.8% off on 13 values (mark 1%); the changes are 31% off; 9 of 9 go the right way. This met our marks.", "The ratio c/a, against AlScN, AlBN, GaScN and ZnMgO films: 0.9% off on 20 values (mark 1.5%); the changes are 33% off; 12 of 12 go the right way. This met our marks.", "The HSE06 gap, against AlScN, AlBN, AlYN and ZnMgO films: 12% off on 13 values (mark 10%); the changes are 39% off; 7 of 8 go the right way. This missed our marks.", "The dopant's share past which rock salt is lower than wurtzite, against where it first appears in films: 33% off on 4 values (mark 25%). This missed our marks. It's 49% against 35 to 40% in AlScN, 37% against 58% in ZnMgO, and 19% against 30% in AlCrN.", "Other dopants weren't checked, nor the effects of vacancies or strain.", "VASP's r²SCAN+rVV10 differs by 1% on 7 energies (of 339 meV per formula unit on average).", "In undoped crystals, on 33 energies (of 350 meV per formula unit on average), the differences from the RPA are 3% for r²SCAN+rVV10, 5% for r²SCAN, 9% for PBEsol, 6% for LDA and 4% for HSE06.", "A doped cell's stress-free phases are searched twice, the second time harder. So a lower form may remain.", "Another quasi-random arrangement of the dopants changed 36 energies between phases by 5% on average, and 27 meV per formula unit at most."], "energy_over_the_wurtzite_phase_meV_per_formula_unit": {"layered hexagonal (held flat)": {"r²SCAN+rVV10": 312.4, "r²SCAN": 317.3, "PBEsol": 280.2, "LDA": 284.6, "HSE06": 310.0, "r²SCAN+rVV10 in VASP": 311.1, "methods_agree_on_the_sign": "yes"}, "rock salt": {"r²SCAN+rVV10": 391.3, "r²SCAN": 418.9, "PBEsol": 322.1, "LDA": 318.8, "HSE06": 387.6, "r²SCAN+rVV10 in VASP": 384.2, "methods_agree_on_the_sign": "yes"}, "zinc blende": {"r²SCAN+rVV10": 30.4, "r²SCAN": 33.0, "PBEsol": 22.3, "LDA": 19.7, "HSE06": 33.1, "r²SCAN+rVV10 in VASP": 31.1, "methods_agree_on_the_sign": "yes"}}, "lowest_of_these": {"r²SCAN+rVV10": "wurtzite", "r²SCAN": "wurtzite", "PBEsol": "wurtzite", "LDA": "wurtzite", "HSE06": "wurtzite", "r²SCAN+rVV10 in VASP": "wurtzite"}, "changes": {"from": "AlN with B on 16.7% of the cation sites, stress-free", "the wurtzite phase's own energy, in meV per formula unit": {"r²SCAN+rVV10": 10.0, "r²SCAN": 7.7, "PBEsol": 16.4, "LDA": 19.0, "HSE06": 11.4, "methods_agree_on_the_sign": "yes"}, "the layered hexagonal (held flat) phase's energy over the wurtzite phase's, in meV per formula unit": {"r²SCAN+rVV10": 14.6, "r²SCAN": 18.9, "PBEsol": -1.2, "LDA": -5.5, "HSE06": 10.9, "methods_agree_on_the_sign": "no"}, "the rock salt phase's energy over the wurtzite phase's, in meV per formula unit": {"r²SCAN+rVV10": -10.0, "r²SCAN": -7.7, "PBEsol": -16.4, "LDA": -19.0, "HSE06": -11.4, "methods_agree_on_the_sign": "yes"}, "the zinc blende phase's energy over the wurtzite phase's, in meV per formula unit": {"r²SCAN+rVV10": -9.9, "r²SCAN": -7.7, "PBEsol": -16.3, "LDA": -19.0, "HSE06": -11.4, "methods_agree_on_the_sign": "yes"}, "the wurtzite phase's gap, in eV": {"r²SCAN+rVV10": -0.82, "r²SCAN": -0.82, "PBEsol": -0.71, "LDA": -0.92, "HSE06": -0.82, "methods_agree_on_the_sign": "yes"}, "the wurtzite phase's last filled and first empty levels, in eV": {"HSE06": [0.68, -0.14]}}, "phases": {"wurtzite": {"search": "PET-MAD relaxed 51 starts, of which 51 kept this phase, and r²SCAN+rVV10 refined 3.", "r²SCAN+rVV10": {"a_A": 3.042, "c_A": 4.83, "c_over_a": 1.588, "mean_u": 0.3785, "least_and_most_buckling_of_a_column_A": [0.5, 0.87], "volume_per_cation_site_A3": 19.35, "by_element": {"Al": {"coordination": 4.0, "bond_A": 1.878, "bader_charge_e": 2.5}, "B": {"coordination": 3.5, "bond_A": 1.595, "bader_charge_e": 2.21}, "N": {"coordination": 3.4, "bond_A": 1.79, "bader_charge_e": -2.45}}}, "r²SCAN": {"a_A": 3.046, "c_A": 4.835}, "PBEsol": {"a_A": 3.048, "c_A": 4.839}, "LDA": {"a_A": 3.023, "c_A": 4.803}, "gap_eV": {"r²SCAN+rVV10": 4.17, "r²SCAN": 4.18, "PBEsol": 3.52, "LDA": 3.56, "HSE06": 4.94}}, "layered hexagonal (held flat)": {"r²SCAN+rVV10": {"a_A": 3.202, "c_A": 4.225, "c_over_a": 1.319, "mean_u": 0.5, "least_and_most_buckling_of_a_column_A": [0.0, 0.0], "volume_per_cation_site_A3": 18.75, "by_element": {"Al": {"coordination": 4.3, "bond_A": 1.916, "bader_charge_e": 2.52}, "B": {"coordination": 3.2, "bond_A": 1.547, "bader_charge_e": 2.24}, "N": {"coordination": 3.4, "bond_A": 1.788, "bader_charge_e": -2.47}}}, "r²SCAN": {"a_A": 3.204, "c_A": 4.238}, "PBEsol": {"a_A": 3.214, "c_A": 4.219}, "LDA": {"a_A": 3.191, "c_A": 4.174}, "gap_eV": {"r²SCAN+rVV10": 3.59, "r²SCAN": 3.61, "PBEsol": 2.97, "LDA": 2.98, "HSE06": 4.36}, "last_filled_and_first_empty_levels'_shifts_from_the_wurtzite_phase_eV": {"HSE06": [0.32, -0.26]}}, "rock salt": {"search": "PET-MAD relaxed 67 starts, of which 67 kept this phase, and r²SCAN+rVV10 refined 3.", "r²SCAN+rVV10": {"a_A": 4.041, "volume_per_cation_site_A3": 16.5, "by_element": {"Al": {"coordination": 5.6, "bond_A": 2.008, "bader_charge_e": 2.54}, "B": {"coordination": 2.9, "bond_A": 1.488, "bader_charge_e": 2.26}, "N": {"coordination": 3.7, "bond_A": 1.786, "bader_charge_e": -2.49}}}, "r²SCAN": {"a_A": 4.047}, "PBEsol": {"a_A": 4.05}, "LDA": {"a_A": 4.015}, "gap_eV": {"r²SCAN+rVV10": 3.81, "r²SCAN": 3.85, "PBEsol": 3.11, "LDA": 3.1, "HSE06": 4.56}, "last_filled_and_first_empty_levels'_shifts_from_the_wurtzite_phase_eV": {"HSE06": [-0.08, -0.46]}}, "zinc blende": {"search": "PET-MAD relaxed 51 starts, of which 51 kept this phase, and r²SCAN+rVV10 refined 2.", "r²SCAN+rVV10": {"a_A": 4.246, "volume_per_cation_site_A3": 19.14, "by_element": {"Al": {"coordination": 4.0, "bond_A": 1.877, "bader_charge_e": 2.49}, "B": {"coordination": 3.9, "bond_A": 1.655, "bader_charge_e": 2.18}, "N": {"coordination": 3.7, "bond_A": 1.817, "bader_charge_e": -2.44}}}, "r²SCAN": {"a_A": 4.251}, "PBEsol": {"a_A": 4.254}, "LDA": {"a_A": 4.221}, "gap_eV": {"r²SCAN+rVV10": 3.73, "r²SCAN": 3.77, "PBEsol": 3.01, "LDA": 3.07, "HSE06": 4.39}, "last_filled_and_first_empty_levels'_shifts_from_the_wurtzite_phase_eV": {"HSE06": [-0.83, -1.37]}}}, "r²SCAN+rVV10_structure_of_the_wurtzite_phase": {"cell_A": [[9.125, 0.0, 0.0], [0.0, 10.537, 0.0], [0.0, 0.0, 9.66]], "fractional_positions": {"Al": "0.0157 0.9872 0.9958; 0.1701 0.2427 0.9989; 0.0015 0.1643 0.2491; 0.1713 0.4180 0.2548; 0.0091 0.9919 0.4939; 0.1737 0.2442 0.5003; 0.9999 0.1614 0.7496; 0.1691 0.4145 0.7439; 0.0087 0.5002 0.9983; 0.0032 0.6733 0.2353; 0.1758 0.9103 0.2398; 0.0117 0.5101 0.4982; 0.0122 0.6710 0.7526; 0.1790 0.9181 0.7429; 0.3326 0.1616 0.2426; 0.4952 0.4173 0.2504; 0.4916 0.2467 0.4993; 0.3365 0.1599 0.7537; 0.4986 0.4119 0.7484; 0.3362 0.4933 0.9987; 0.4953 0.7646 0.0023; 0.3307 0.6643 0.2555; 0.4924 0.9211 0.2471; 0.4918 0.7529 0.5023; 0.3306 0.6669 0.7422; 0.5009 0.9236 0.7512; 0.8292 0.2462 0.0010; 0.6631 0.1716 0.2419; 0.8351 0.4184 0.2517; 0.6641 0.0025 0.4997; 0.8336 0.2507 0.5009; 0.6626 0.1637 0.7578; 0.8356 0.4184 0.7491; 0.6684 0.5001 0.0015; 0.6647 0.6685 0.2474; 0.8295 0.9211 0.2313; 0.6607 0.5038 0.5025; 0.8409 0.7539 0.4969; 0.6731 0.6718 0.7545; 0.8370 0.9105 0.7582", "B": "0.1804 0.7095 0.0085; 0.1756 0.7495 0.5018; 0.3360 0.0101 0.0010; 0.4925 0.2459 0.0081; 0.3401 0.9945 0.4999; 0.3294 0.4988 0.5070; 0.6147 0.0276 0.0179; 0.8005 0.7716 0.0144", "N": "0.0063 0.9963 0.1907; 0.1669 0.2512 0.1935; 0.0022 0.1650 0.4428; 0.1877 0.4221 0.4510; 0.0022 0.9941 0.6893; 0.1695 0.2446 0.6936; 0.9956 0.1600 0.9430; 0.1718 0.4091 0.9373; 0.0027 0.5014 0.1940; 0.1745 0.7447 0.1629; 0.0228 0.6833 0.4352; 0.1905 0.9019 0.4415; 0.0027 0.5026 0.6908; 0.1712 0.7523 0.6664; 0.0486 0.6646 0.9419; 0.2045 0.9468 0.9319; 0.3329 0.0010 0.1665; 0.4956 0.2523 0.1744; 0.3330 0.1425 0.4387; 0.4789 0.4245 0.4477; 0.3402 0.0003 0.6641; 0.4997 0.2462 0.6898; 0.3531 0.1641 0.9532; 0.5021 0.3968 0.9456; 0.3334 0.5014 0.1887; 0.4961 0.7529 0.1953; 0.3192 0.6584 0.4525; 0.4846 0.9255 0.4426; 0.3351 0.4993 0.6742; 0.5022 0.7536 0.6987; 0.3295 0.6700 0.9424; 0.4998 0.9429 0.9515; 0.6560 0.0059 0.1679; 0.8344 0.2506 0.1929; 0.6630 0.1708 0.4352; 0.8362 0.4223 0.4457; 0.6727 0.9988 0.6932; 0.8303 0.2484 0.6962; 0.6437 0.1602 0.9576; 0.8361 0.4175 0.9430; 0.6650 0.4998 0.1946; 0.8277 0.7520 0.1698; 0.6664 0.6720 0.4409; 0.8296 0.9196 0.4282; 0.6646 0.5029 0.6978; 0.8405 0.7471 0.6887; 0.6789 0.6827 0.9522; 0.8490 0.8879 0.9489"}}, "run_times": ["one phase's search with PET-MAD, and its r²SCAN+rVV10 relaxations in our DFT code, 4 runs (96 atoms): 185 to 358 s each on 8 vCPUs (AMD EPYC).", "one phase's search with PET-MAD, and its r²SCAN+rVV10 relaxations in our DFT code, 2 runs (96 atoms): 127 to 226 s each on 4 vCPUs (AMD EPYC).", "one route's r²SCAN+rVV10 relaxations and elastic bands in our DFT code, with starts and steps from PET-MAD (96 atoms): 2,458 s on 8 vCPUs (AMD EPYC).", "r²SCAN+rVV10 single points in our DFT code, with a search for lower electronic states and Bader charges (96 atoms): 461 s on 8 vCPUs (AMD EPYC).", "the phases, bands and saddle relaxed again in r²SCAN, in our DFT code, with steps from PET-MAD (96 atoms): 585 s on 8 vCPUs (AMD EPYC).", "r²SCAN single points in our DFT code, with a search for lower electronic states (96 atoms): 120 s on 8 vCPUs (Intel Xeon).", "the phases, bands and saddle relaxed again in PBEsol, in our DFT code, with steps from PET-MAD (96 atoms): 1,216 s on 8 vCPUs (Intel Xeon).", "PBEsol single points in our DFT code, with a search for lower electronic states (96 atoms): 84 s on 8 vCPUs (Intel Xeon).", "the phases, bands and saddle relaxed again in LDA, in our DFT code, with steps from PET-MAD (96 atoms): 929 s on 8 vCPUs (Intel Xeon).", "LDA single points in our DFT code, with a search for lower electronic states (96 atoms): 81 s on 8 vCPUs (Intel Xeon).", "HSE06 single points in our DFT code, with a search for lower electronic states (96 atoms): 1,861 s on 16 vCPUs (Intel Xeon)."]}